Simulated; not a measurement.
{"formula": "Ca3Cu2Sn2P4", "space_group": "P-3m1", "property": "Bader charges", "method": {"name": "r²SCAN+rVV10, with Bader's analysis of the density", "program": "our DFT code", "known_error": "In our tests on over 100 crystals, our DFT code's and VASP's mean charges of an element differed by 0.01 e in the median, and by about 0.3 e at most, in perchlorates, where our DFT code's match a calculation with all the electrons."}, "notes": ["A Bader charge is not an oxidation state: in a salt it's usually smaller, and in an alloy it also counts how the atoms share the space.", "Our own script averages the atoms' charges, and gives any maximum of the density on a bond between two like atoms of a non-metal or metalloid to those atoms.", "Electrons between the atoms, as in an electride, count as an atom's unless the density has a maximum there.", "The values leave out spin–orbit coupling."], "caution": "The crystal's structure or ground state is in some doubt; see the notes after the results.", "values": {"mean_charges_e": {"Ca": 1.43, "Cu": -0.09, "Sn": 0.65, "P": -1.35}, "mean_basin_volumes_Å3": {"Ca": 13.3, "Cu": 15.7, "Sn": 28.5, "P": 27.3}}, "structure": {"cell": {"a": 3.982, "c": 17.304}, "sites": [["Ca", "1a", 0, 0, 0], ["Ca", "2c", 0, 0, 0.227], ["Cu", "2d", "1/3", "2/3", 0.1144], ["Sn", "2d", "1/3", "2/3", 0.5882], ["P", "2d", "1/3", "2/3", 0.3312], ["P", "2d", "1/3", "2/3", 0.8865]], "relaxed_in": "r²SCAN+rVV10", "starting_structure": "a calculated one, made by putting other elements into a structure from the Materials Project or the Crystallography Open Database and relaxing it with the learned potential PET-OMat"}, "ground_state": {"method": "r²SCAN+rVV10", "program": "our DFT code", "energy_above_hull_meV_per_atom": 10, "magnetic_order": "none"}, "notes_on_the_results": {"notes": ["The remaining notes are on the crystal's structure and ground state.", "The ground state's bands, in r²SCAN+rVV10, touch or overlap only slightly, and that functional can close a real gap."]}, "run_times": {"this_property": ["Our DFT code, r²SCAN+rVV10 single point with Bader charges (11 atoms, 441 k-points): 11 s on 16 vCPUs (AMD EPYC)."]}}